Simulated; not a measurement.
{"formula": "Ca3Pt7Cu2", "space_group": "R-3m", "property": "optical response and colour of a metal", "method": {"name": "r²SCAN", "program": "dft", "known_error": "In our tests on 21 metals, its reflectance near 633 nm missed the measured one by 4 percentage points in the median, but by 19 to 28 in copper, TiN and AuAl₂, and in an earlier test by 38 in VN."}, "notes": ["The spectrum is that of independent particles, without local fields or spin–orbit coupling. The free electrons' damping isn't calculated, but taken as 0.1 eV. The transitions between bands are smeared by 0.1 eV, and their lifetimes, which would smooth peaks and dips, are left out.", "A reflectance is a flat surface's at normal incidence, and the colour is that of its mirror reflection in daylight. They and ε are means over polarisations. The film is free-standing and has that mean ε, and the sunlight is AM1.5G. The sphere is far smaller than the wavelength, and a value for a range is a mean over photon energy.", "The lowest plasmon is taken as the first energy at which ε₁ rises through zero with an ε₂ under 2, or under 5 if that zero is sharp."], "structure": {"cell": {"a": 5.383, "c": 25.507}, "sites": [["Ca", "3a", 0, 0, 0], ["Ca", "6c", 0, 0, 0.1409], ["Pt", "3b", 0, 0, 0.5], ["Pt", "18h", 0.1653, 0.8347, 0.2527], ["Cu", "6c", 0, 0, 0.3333]], "relaxed_in": "r²SCAN", "starting_structure": "a calculated one from the Alexandria database"}, "values": {"unscreened_plasma_energy_of_free_electrons_eV": 3.43, "least_unscreened_plasma_energy_over_polarisations_eV": 2.6, "polarisation_of_plasmon_and_onset": "across c", "lowest_plasmon_eV": null, "interband_onset_eV": null, "reflectance_percent": {"450 nm": 55, "550 nm": 61, "633 nm": 63, "650 nm": 63}, "permittivity_at_633_nm": {"ε1": -8.1, "ε2": 23}, "interband_ε2": {"0.5 eV": 58, "0.75 eV": 36, "1 eV": 37, "1.25 eV": 38, "1.5 eV": 41, "2 eV": 22, "3 eV": 11, "5 eV": 5.0}, "plasmonic_quality_−ε1/ε2_at_633_nm": 0.36, "colour_CIELAB": {"L*": 82, "a*": 0, "b*": 6, "C*": 6}, "sunlight_absorbed_by_an_opaque_piece_percent": 38, "daylight_through_a_10_nm_film_percent": 23, "width_of_hyperbolic_range_eV": 0.0, "absorption_of_a_small_sphere_in_water_um2_per_um3": {"400 to 700 nm": 18, "700 to 1350 nm": 3.9}, "mean_interband_ε2_from_800_to_2500_nm": 39}, "ground_state": {"method": "r²SCAN", "program": "dft", "energy_above_hull_meV_per_atom": 15, "magnetic_order": "none"}, "notes_on_the_results": {"notes": ["The free electrons' plasma energy is 3.43 eV (3.8 across c and 2.6 along c). The plasmon is given for light polarised across c, where the crystal conducts best. That polarisation's ε₁ first rises through zero at 0.93 eV, but with an ε₂ of 33 that is too damped to count as a plasmon. That polarisation has no plasmon up to 24 eV.", "For light polarised across c, the ε₂ of the transitions between bands is already over 1 at 0.3 eV, the lowest energy that is looked at, so no onset is given.", "At 633 nm, depending on the polarisation, it reflects 61% across c and 67% along c, a contrast of 7 points by the unrounded values.", "The absorption of a small sphere of it in water has no strong, clear peak between 0.5 and 5 eV, but rises to 91 μm² per μm³ by 5 eV. The sphere's plasmon needs ε₁ near −3.5 and a small ε₂.", "From 0.50 eV to 0.92 eV, ε₁ is negative for one polarisation and positive for another, and that is the widest of several such stretches. But to count as hyperbolic it has to be larger in size than ε₂ in both, and no such range is 0.05 eV wide. Within that stretch it comes nearest at 0.74 eV, where ε is −18 + 37i across c and 20 + 42i along c."]}, "run_times": {"this_property": ["r²SCAN single point with independent-particle optics (12 atoms, 256 k-points, 211 bands, k·p interpolation between the k-points): 2.4 min on 4 vCPUs (Intel Xeon)."]}}